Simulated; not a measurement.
{"material": "amorphous ZrO₂ on Ge", "family": "amorphous oxides melted in DFT on cubic channels", "design": {"channel": "Ge", "host": "Zr", "guest": null, "share": 0.2, "nitrogen": 0}, "what": "one periodic stack of amorphous ZrO₂ and Ge(001), with two interfaces", "formula": "Zr41Ge88O98", "method": "A stack is periodic, with two abrupt interfaces on Ge(001), and has no native oxide, interlayer, hydrogen or fixed charge. The insulator has just enough extra anions to take the electrons of the faces' cut bonds. The insulator was first melted and quenched between the faces by the learned potential PET-MAD. It was melted again by Langevin dynamics in r²SCAN (420 eV, Γ point, steps of 3 fs, every mass set to 25 u), for 3.6 ps at 4500 K, and cooled over 8.1 ps. The channel was held as the potential had left it, and its outer three planes were freed below 1100 K. Then r²SCAN relaxed it for up to about eight steps at one k-point, with the channel's inner planes held, and lined up the two sides by the potentials at their atoms. The insulator's edges are medians over 6 cells of the glass alone, which PET-MAD quenched and r²SCAN relaxed. They are from PBE0 with 1/ε∞ of exact exchange, in one snapshot of PET-MAD's zero-point and 300 K vibrations. The channel's edges are HSE06's at r²SCAN's lattice, with the valence edge raised as spin–orbit coupling raises r²SCAN's. The code is our DFT code, but for the channel's lattice and spin–orbit shift and the glass's ε∞, which are VASP's.", "check_against_measurements": {"summary": "This method failed its check, on eight pairs whose measured values were already known, all by internal photoemission in one group. The insulator's conduction edge over the channel's valence edge was 0.46 eV off about its mean miss (root mean square), where 0.35 was asked. The same stacks gave about 0.6 without the DFT melt, and one value for every pair would give 0.22. The edge lay 0.4 eV too low on silicon, on average, with ZrO₂'s 0.9 eV too low, and 0.4 eV too high on Ge and GaAs. Barriers for holes weren't scored. The channel's gap, which the barrier for electrons subtracts, is unchecked, as are the density, the permittivity and the bonds.", "properties": {}}, "caveats": ["The channel's faces keep much of the shape that the potential gave them. In trials, about three quarters of silicon's bonds to the insulator outlasted the DFT melt, and a third of Ge's and GaAs's. A silica-rich glass may melt only in part, as half or more of a silica layer's bonds outlasted it too.", "A stack has a gap if r²SCAN gives it over 0.3 eV at its one k-point. The others are averaged in, and the mean is unsound if they are the majority.", "By our own rule, a cell is partly crystallised if its cations' strongest Bragg peak is over half a perfect crystal's. Glassy ones have 0.15 to 0.4 of it, and some lie between.", "The hybrid's gaps of these glasses can miss those of real films by about 2 eV either way. Silica's is 9.9 eV against a measured 8.9 (Afanas'ev and Stesmans, 2000)."], "this_stack": {"electron_barrier_ev": 2.419, "hole_barrier_ev": 2.411, "r2scan_gap_at_one_k_point_ev": 0.122}, "mean_of_all_stacks": {"electron_barrier_ev": 2.255, "hole_barrier_ev": 2.575, "percent_with_a_gap": 50.0}, "partly_crystallised": false, "strongest_bragg_peak_of_the_cations": 0.238, "mean_atom_of_the_channel_faces": {"bonds_to_insulator_anions": 2.062, "bonds_to_insulator_cations": 0.0, "bonds_along_the_face": 0.0, "share_with_under_four_bonds": 0.062}, "largest_force_left_ev_angstrom": 0.105, "without_the_dft_melt": {"electron_barrier_ev": 1.792, "hole_barrier_ev": 3.038}, "share_of_face_bonds_that_outlasted_the_dft_melt": 0.21, "share_of_insulator_bonds_that_outlasted_it": 0.13, "oxygen_oxygen_bonds": 0, "structure_from_learned_potential": {"lattice_angstrom": [[11.361, 0.0, 0.0], [0.0, 11.361, 0.0], [0.0, 0.0, 30.44]], "sites_fractional": [["Ge", 0.9939, 0.0183, 0.4588], ["Ge", 0.2811, 0.295, 0.4657], ["Ge", 0.0105, 0.5304, 0.4711], ["Ge", 0.241, 0.7288, 0.4685], ["Ge", 0.519, 0.0421, 0.4679], ["Ge", 0.7436, 0.2364, 0.4635], ["Ge", 0.4986, 0.5069, 0.4712], ["Ge", 0.7977, 0.8031, 0.4649], ["Ge", 0.1224, 0.3901, 0.4228], ["Ge", 0.3836, 0.1442, 0.4188], ["Ge", 0.1368, 0.8815, 0.4236], ["Ge", 0.3779, 0.6254, 0.4199], ["Ge", 0.6308, 0.388, 0.4234], ["Ge", 0.8745, 0.1371, 0.411], ["Ge", 0.621, 0.8808, 0.4267], ["Ge", 0.8851, 0.6428, 0.4186], ["Ge", 0.0092, 0.2611, 0.3724], ["Ge", 0.2567, 0.0079, 0.3756], ["Ge", 0.0126, 0.7607, 0.3727], ["Ge", 0.2516, 0.5027, 0.3736], ["Ge", 0.5104, 0.2634, 0.3729], ["Ge", 0.7456, 0.9976, 0.3735], ["Ge", 0.5036, 0.7534, 0.3759], ["Ge", 0.7566, 0.5087, 0.3753], ["Ge", 0.125, 0.125, 0.3266], ["Ge", 0.375, 0.375, 0.3266], ["Ge", 0.125, 0.625, 0.3266], ["Ge", 0.375, 0.875, 0.3266], ["Ge", 0.625, 0.125, 0.3266], ["Ge", 0.875, 0.375, 0.3266], ["Ge", 0.625, 0.625, 0.3266], ["Ge", 0.875, 0.875, 0.3266], ["Ge", 0.0, 0.0, 0.2799], ["Ge", 0.25, 0.25, 0.2799], ["Ge", 0.0, 0.5, 0.2799], ["Ge", 0.25, 0.75, 0.2799], ["Ge", 0.5, 0.0, 0.2799], ["Ge", 0.75, 0.25, 0.2799], ["Ge", 0.5, 0.5, 0.2799], ["Ge", 0.75, 0.75, 0.2799], ["Ge", 0.125, 0.375, 0.2333], ["Ge", 0.375, 0.125, 0.2333], ["Ge", 0.125, 0.875, 0.2333], ["Ge", 0.375, 0.625, 0.2333], ["Ge", 0.625, 0.375, 0.2333], ["Ge", 0.875, 0.125, 0.2333], ["Ge", 0.625, 0.875, 0.2333], ["Ge", 0.875, 0.625, 0.2333], ["Ge", 0.0, 0.25, 0.1866], ["Ge", 0.25, 0.0, 0.1866], ["Ge", 0.0, 0.75, 0.1866], ["Ge", 0.25, 0.5, 0.1866], ["Ge", 0.5, 0.25, 0.1866], ["Ge", 0.75, 0.0, 0.1866], ["Ge", 0.5, 0.75, 0.1866], ["Ge", 0.75, 0.5, 0.1866], ["Ge", 0.125, 0.125, 0.14], ["Ge", 0.375, 0.375, 0.14], ["Ge", 0.125, 0.625, 0.14], ["Ge", 0.375, 0.875, 0.14], ["Ge", 0.625, 0.125, 0.14], ["Ge", 0.875, 0.375, 0.14], ["Ge", 0.625, 0.625, 0.14], ["Ge", 0.875, 0.875, 0.14], ["Ge", 0.0058, 0.9966, 0.0921], ["Ge", 0.2481, 0.2479, 0.0929], ["Ge", 0.0032, 0.4983, 0.0907], ["Ge", 0.2514, 0.7469, 0.0909], ["Ge", 0.5053, 0.9987, 0.0919], ["Ge", 0.7551, 0.2425, 0.0901], ["Ge", 0.5058, 0.4974, 0.0914], ["Ge", 0.7486, 0.7474, 0.0907], ["Ge", 0.1272, 0.3678, 0.0429], ["Ge", 0.374, 0.1235, 0.0476], ["Ge", 0.1278, 0.8704, 0.0419], ["Ge", 0.3871, 0.6292, 0.0451], ["Ge", 0.6218, 0.3646, 0.0425], ["Ge", 0.9067, 0.1372, 0.0443], ["Ge", 0.6329, 0.8799, 0.0424], ["Ge", 0.8729, 0.6177, 0.043], ["Ge", 0.9965, 0.2975, 0.9804], ["Ge", 0.2732, 0.9873, 0.9979], ["Ge", 0.9774, 0.7632, 0.9957], ["Ge", 0.2868, 0.4741, 0.003], ["Ge", 0.4751, 0.2532, 0.9949], ["Ge", 0.7951, 0.989, 0.0035], ["Ge", 0.4846, 0.7765, 0.9948], ["Ge", 0.7682, 0.4677, 0.9967], ["O", 0.7285, 0.4135, 0.6207], ["O", 0.5896, 0.0486, 0.7619], ["O", 0.7488, 0.4982, 0.547], ["O", 0.8411, 0.7286, 0.5116], ["O", 0.0798, 0.5832, 0.6824], ["O", 0.2465, 0.592, 0.875], ["Zr", 0.6814, 0.4516, 0.8877], ["Zr", 0.2755, 0.3842, 0.7725], ["O", 0.5572, 0.9484, 0.911], ["Zr", 0.5048, 0.4066, 0.7014], ["O", 0.9325, 0.3344, 0.6665], ["O", 0.4679, 0.2696, 0.6607], ["O", 0.9454, 0.7707, 0.6043], ["O", 0.3481, 0.1813, 0.5919], ["O", 0.3123, 0.3615, 0.7085], ["O", 0.0329, 0.4292, 0.9488], ["O", 0.0109, 0.7001, 0.9411], ["O", 0.5121, 0.8072, 0.7124], ["O", 0.8894, 0.2995, 0.7779], ["O", 0.5399, 0.341, 0.5775], ["O", 0.5433, 0.0335, 0.6112], ["O", 0.7926, 0.4464, 0.8344], ["O", 0.1091, 0.2119, 0.7002], ["Zr", 0.8355, 0.2193, 0.84], ["O", 0.2318, 0.2692, 0.5209], ["O", 0.5601, 0.5769, 0.5153], ["Zr", 0.7833, 0.926, 0.8154], ["O", 0.7411, 0.0653, 0.9581], ["Zr", 0.8062, 0.6868, 0.7535], ["Zr", 0.8468, 0.0672, 0.5503], ["O", 0.9123, 0.0897, 0.6988], ["O", 0.8214, 0.2543, 0.5132], ["O", 0.3678, 0.8505, 0.8735], ["O", 0.5848, 0.6043, 0.8593], ["O", 0.1297, 0.6269, 0.4835], ["O", 0.7393, 0.519, 0.9429], ["O", 0.7323, 0.8605, 0.7509], ["Zr", 0.1432, 0.5467, 0.6239], ["O", 0.4985, 0.169, 0.9468], ["O", 0.8838, 0.8773, 0.9769], ["Zr", 0.5012, 0.5672, 0.7987], ["Zr", 0.9885, 0.1776, 0.6479], ["O", 0.3811, 0.886, 0.9738], ["Zr", 0.9069, 0.8125, 0.6665], ["O", 0.2563, 0.0576, 0.9465], ["O", 0.6467, 0.1242, 0.4845], ["O", 0.1565, 0.6924, 0.5833], ["Zr", 0.1137, 0.8713, 0.5996], ["O", 0.9625, 0.4916, 0.5236], ["Zr", 0.744, 0.0321, 0.7163], ["O", 0.1141, 0.0237, 0.7617], ["O", 0.6634, 0.5847, 0.7689], ["Zr", 0.1225, 0.68, 0.7363], ["O", 0.8562, 0.7429, 0.8134], ["Zr", 0.4238, 0.6746, 0.683], ["O", 0.2965, 0.622, 0.6408], ["Zr", 0.8365, 0.4757, 0.6686], ["O", 0.4052, 0.5318, 0.5724], ["Zr", 0.6034, 0.1965, 0.623], ["O", 0.7601, 0.9124, 0.6615], ["Zr", 0.7292, 0.4027, 0.7714], ["O", 0.8458, 0.3326, 0.9875], ["O", 0.6747, 0.1576, 0.6803], ["O", 0.9853, 0.3316, 0.8599], ["Zr", 0.2678, 0.7389, 0.8401], ["O", 0.6172, 0.8562, 0.8274], ["O", 0.9404, 0.9231, 0.8492], ["O", 0.9934, 0.2569, 0.5804], ["O", 0.0009, 0.5841, 0.8601], ["O", 0.1205, 0.8115, 0.8691], ["Zr", 0.3639, 0.3573, 0.5662], ["O", 0.7716, 0.784, 0.8949], ["Zr", 0.514, 0.1812, 0.7993], ["Zr", 0.2475, 0.943, 0.7268], ["O", 0.1725, 0.8144, 0.7877], ["O", 0.7498, 0.0645, 0.858], ["O", 0.0151, 0.1017, 0.5076], ["Zr", 0.0106, 0.1704, 0.7542], ["O", 0.3705, 0.4663, 0.824], ["O", 0.3829, 0.3715, 0.9725], ["Zr", 0.3568, 0.4497, 0.8963], ["O", 0.5292, 0.527, 0.6562], ["O", 0.1506, 0.142, 0.625], ["O", 0.8906, 0.521, 0.7562], ["O", 0.1129, 0.3212, 0.7831], ["Zr", 0.3836, 0.0005, 0.5746], ["O", 0.7708, 0.1873, 0.5926], ["Zr", 0.9379, 0.7555, 0.8747], ["O", 0.6822, 0.249, 0.805], ["Zr", 0.1042, 0.9631, 0.8274], ["O", 0.8422, 0.0621, 0.7758], ["O", 0.4196, 0.5518, 0.7343], ["O", 0.0757, 0.8885, 0.6626], ["Zr", 0.3819, 0.0082, 0.9016], ["O", 0.9778, 0.0222, 0.5908], ["O", 0.3135, 0.0628, 0.687], ["Zr", 0.5947, 0.5253, 0.5846], ["O", 0.2949, 0.8679, 0.6109], ["Zr", 0.9934, 0.4506, 0.8081], ["O", 0.7049, 0.6851, 0.5925], ["O", 0.8687, 0.9414, 0.4822], ["O", 0.5321, 0.71, 0.9461], ["Zr", 0.2817, 0.2211, 0.6633], ["O", 0.6995, 0.4064, 0.7059], ["O", 0.5411, 0.3809, 0.7696], ["O", 0.2649, 0.7658, 0.7102], ["Zr", 0.6271, 0.8567, 0.6027], ["O", 0.7331, 0.2734, 0.8935], ["O", 0.9411, 0.5124, 0.6081], ["Zr", 0.0981, 0.5571, 0.9169], ["O", 0.7383, 0.939, 0.5615], ["O", 0.23, 0.3875, 0.6116], ["O", 0.3537, 0.233, 0.7849], ["Zr", 0.1318, 0.1549, 0.5583], ["Zr", 0.8477, 0.3616, 0.5692], ["O", 0.8163, 0.6581, 0.6834], ["O", 0.1988, 0.9924, 0.5546], ["O", 0.1447, 0.5485, 0.7803], ["Zr", 0.8614, 0.638, 0.5648], ["Zr", 0.6, 0.7793, 0.8901], ["O", 0.2339, 0.3351, 0.8862], ["O", 0.027, 0.1927, 0.9386], ["O", 0.3132, 0.761, 0.5167], ["O", 0.2575, 0.5403, 0.9508], ["O", 0.0124, 0.131, 0.8295], ["O", 0.9692, 0.7687, 0.7309], ["Zr", 0.356, 0.7147, 0.5803], ["O", 0.3931, 0.3919, 0.4922], ["O", 0.4846, 0.1182, 0.8591], ["O", 0.5184, 0.3916, 0.892], ["Zr", 0.1106, 0.2113, 0.8821], ["O", 0.4198, 0.7234, 0.799], ["O", 0.3661, 0.9623, 0.7727], ["O", 0.4283, 0.048, 0.5138], ["Zr", 0.6426, 0.1147, 0.9105], ["Zr", 0.5176, 0.877, 0.7708], ["O", 0.4892, 0.8549, 0.561], ["O", 0.2171, 0.0622, 0.8627], ["O", 0.4989, 0.7299, 0.6252]]}, "structure_after_r2scan_melt": {"lattice_angstrom": [[11.361, 0.0, 0.0], [0.0, 11.361, 0.0], [0.0, 0.0, 30.44]], "sites_fractional": [["Ge", 0.9812, 0.9936, 0.4578], ["Ge", 0.2709, 0.272, 0.468], ["Ge", 0.0194, 0.5238, 0.4678], ["Ge", 0.2233, 0.74, 0.4708], ["Ge", 0.5401, 0.0319, 0.4701], ["Ge", 0.7158, 0.266, 0.4581], ["Ge", 0.4678, 0.4994, 0.4783], ["Ge", 0.7879, 0.7712, 0.4674], ["Ge", 0.1327, 0.3817, 0.4211], ["Ge", 0.3791, 0.1251, 0.4246], ["Ge", 0.1234, 0.8755, 0.4185], ["Ge", 0.3701, 0.6349, 0.4256], ["Ge", 0.5983, 0.3981, 0.416], ["Ge", 0.8713, 0.147, 0.4203], ["Ge", 0.6353, 0.8805, 0.4239], ["Ge", 0.8788, 0.6258, 0.4191], ["Ge", 0.0043, 0.2565, 0.3734], ["Ge", 0.2555, 0.9993, 0.3755], ["Ge", 1.0, 0.7497, 0.3715], ["Ge", 0.2545, 0.5076, 0.3738], ["Ge", 0.4945, 0.2485, 0.3725], ["Ge", 0.7535, 0.008, 0.3736], ["Ge", 0.5033, 0.7555, 0.3772], ["Ge", 0.7514, 0.5031, 0.3739], ["Ge", 0.125, 0.125, 0.3266], ["Ge", 0.375, 0.375, 0.3266], ["Ge", 0.125, 0.625, 0.3266], ["Ge", 0.375, 0.875, 0.3266], ["Ge", 0.625, 0.125, 0.3266], ["Ge", 0.875, 0.375, 0.3266], ["Ge", 0.625, 0.625, 0.3266], ["Ge", 0.875, 0.875, 0.3266], ["Ge", 0.0, 0.0, 0.2799], ["Ge", 0.25, 0.25, 0.2799], ["Ge", 0.0, 0.5, 0.2799], ["Ge", 0.25, 0.75, 0.2799], ["Ge", 0.5, 0.0, 0.2799], ["Ge", 0.75, 0.25, 0.2799], ["Ge", 0.5, 0.5, 0.2799], ["Ge", 0.75, 0.75, 0.2799], ["Ge", 0.125, 0.375, 0.2333], ["Ge", 0.375, 0.125, 0.2333], ["Ge", 0.125, 0.875, 0.2333], ["Ge", 0.375, 0.625, 0.2333], ["Ge", 0.625, 0.375, 0.2333], ["Ge", 0.875, 0.125, 0.2333], ["Ge", 0.625, 0.875, 0.2333], ["Ge", 0.875, 0.625, 0.2333], ["Ge", 0.0, 0.25, 0.1866], ["Ge", 0.25, 0.0, 0.1866], ["Ge", 0.0, 0.75, 0.1866], ["Ge", 0.25, 0.5, 0.1866], ["Ge", 0.5, 0.25, 0.1866], ["Ge", 0.75, 0.0, 0.1866], ["Ge", 0.5, 0.75, 0.1866], ["Ge", 0.75, 0.5, 0.1866], ["Ge", 0.125, 0.125, 0.14], ["Ge", 0.375, 0.375, 0.14], ["Ge", 0.125, 0.625, 0.14], ["Ge", 0.375, 0.875, 0.14], ["Ge", 0.625, 0.125, 0.14], ["Ge", 0.875, 0.375, 0.14], ["Ge", 0.625, 0.625, 0.14], ["Ge", 0.875, 0.875, 0.14], ["Ge", 0.0032, 0.9998, 0.0901], ["Ge", 0.2519, 0.2448, 0.091], ["Ge", 0.9996, 0.5027, 0.0912], ["Ge", 0.2431, 0.7523, 0.0917], ["Ge", 0.4985, 0.0023, 0.0916], ["Ge", 0.7489, 0.249, 0.0925], ["Ge", 0.5021, 0.5014, 0.0909], ["Ge", 0.7491, 0.7468, 0.0925], ["Ge", 0.1286, 0.38, 0.0436], ["Ge", 0.3725, 0.1194, 0.0421], ["Ge", 0.1287, 0.8798, 0.0413], ["Ge", 0.3779, 0.6287, 0.0469], ["Ge", 0.6266, 0.3762, 0.0445], ["Ge", 0.8811, 0.1318, 0.0454], ["Ge", 0.6285, 0.8806, 0.048], ["Ge", 0.8736, 0.6249, 0.0438], ["Ge", 0.014, 0.3259, 0.9775], ["Ge", 0.2583, 0.9974, 0.9914], ["Ge", 0.9768, 0.7694, 0.9975], ["Ge", 0.2835, 0.4809, 0.9996], ["Ge", 0.4889, 0.2678, 0.9976], ["Ge", 0.7726, 0.984, 0.0], ["Ge", 0.4829, 0.7756, 0.0008], ["Ge", 0.7662, 0.4816, 0.9965], ["O", 0.3381, 0.2508, 0.6111], ["O", 0.5447, 0.2148, 0.8611], ["O", 0.397, 0.3557, 0.4899], ["O", 0.7894, 0.7047, 0.5203], ["O", 0.589, 0.7689, 0.572], ["O", 0.8673, 0.872, 0.9787], ["Zr", 0.9254, 0.3311, 0.872], ["Zr", 0.1094, 0.5123, 0.8057], ["O", 0.0779, 0.0569, 0.7472], ["Zr", 0.3554, 0.4518, 0.7468], ["O", 0.5964, 0.0196, 0.707], ["O", 0.3312, 0.0979, 0.7008], ["O", 0.1545, 0.4359, 0.5765], ["O", 0.731, 0.3514, 0.5062], ["O", 0.0186, 0.4106, 0.9282], ["O", 0.4193, 0.8809, 0.7314], ["O", 0.7244, 0.9227, 0.7878], ["O", 0.5914, 0.559, 0.5085], ["O", 0.7327, 0.7327, 0.8666], ["O", 0.6321, 0.7058, 0.7082], ["O", 0.8218, 0.3875, 0.5765], ["O", 0.6291, 0.2514, 0.7682], ["O", 0.8168, 0.5476, 0.6898], ["Zr", 0.6635, 0.1353, 0.9071], ["O", 0.9054, 0.1947, 0.5475], ["O", 0.1534, 0.9927, 0.5928], ["Zr", 0.6273, 0.8635, 0.8415], ["O", 0.7714, 0.3059, 0.8371], ["Zr", 0.5937, 0.3692, 0.8197], ["Zr", 0.7241, 0.2315, 0.5637], ["O", 0.0575, 0.0318, 0.5059], ["O", 0.9253, 0.8859, 0.5815], ["O", 0.3757, 0.8791, 0.976], ["O", 0.5628, 0.2322, 0.9492], ["O", 0.1117, 0.6379, 0.4865], ["O", 0.6808, 0.0233, 0.9578], ["O", 0.3957, 0.3485, 0.8185], ["Zr", 0.7753, 0.4572, 0.6358], ["O", 0.2689, 0.5843, 0.7874], ["O", 0.7069, 0.5385, 0.9476], ["Zr", 0.3862, 0.8358, 0.9055], ["Zr", 0.619, 0.862, 0.7352], ["O", 0.013, 0.6932, 0.9484], ["Zr", 0.6574, 0.5432, 0.7275], ["O", 0.9698, 0.9094, 0.8174], ["O", 0.506, 0.9786, 0.5212], ["O", 0.2517, 0.4761, 0.6886], ["Zr", 0.0212, 0.8826, 0.6479], ["O", 0.2724, 0.8056, 0.5198], ["Zr", 0.3707, 0.7344, 0.7649], ["O", 0.9665, 0.3903, 0.6416], ["O", 0.2787, 0.9803, 0.8803], ["Zr", 0.0818, 0.432, 0.7009], ["O", 0.9038, 0.1289, 0.8002], ["Zr", 0.2539, 0.651, 0.6681], ["O", 0.4296, 0.3177, 0.7104], ["Zr", 0.4919, 0.3315, 0.6426], ["O", 0.148, 0.7699, 0.625], ["Zr", 0.5531, 0.9398, 0.5829], ["O", 0.537, 0.7797, 0.7903], ["Zr", 0.8128, 0.2769, 0.7701], ["O", 0.9485, 0.5189, 0.8611], ["O", 0.0747, 0.68, 0.8422], ["O", 0.5151, 0.7181, 0.9483], ["Zr", 0.8238, 0.6169, 0.8283], ["O", 0.7596, 0.4498, 0.7727], ["O", 0.6846, 0.5201, 0.8474], ["O", 0.6461, 0.1424, 0.4871], ["O", 0.859, 0.3542, 0.9889], ["O", 0.2357, 0.533, 0.9482], ["Zr", 0.0027, 0.3482, 0.5736], ["O", 0.4969, 0.471, 0.8854], ["Zr", 0.7232, 0.058, 0.6612], ["Zr", 0.2261, 0.133, 0.6424], ["O", 0.0498, 0.9679, 0.8937], ["O", 0.9236, 0.0432, 0.6431], ["O", 0.8773, 0.895, 0.4801], ["Zr", 0.8952, 0.9726, 0.7535], ["O", 0.9606, 0.3075, 0.7293], ["O", 0.3791, 0.3703, 0.977], ["Zr", 0.3447, 0.3845, 0.8789], ["O", 0.2119, 0.2602, 0.5209], ["O", 0.8295, 0.1331, 0.7168], ["O", 0.3781, 0.5392, 0.5305], ["O", 0.235, 0.7513, 0.8942], ["Zr", 0.9501, 0.2101, 0.669], ["O", 0.5864, 0.3131, 0.5869], ["Zr", 0.9086, 0.0418, 0.86], ["O", 0.4547, 0.0739, 0.7854], ["Zr", 0.9289, 0.6776, 0.7124], ["O", 0.7848, 0.9128, 0.7072], ["O", 0.1339, 0.2461, 0.6804], ["O", 0.8203, 0.6852, 0.7687], ["Zr", 0.1324, 0.8502, 0.8464], ["O", 0.6774, 0.0742, 0.5871], ["O", 0.6457, 0.5369, 0.5902], ["Zr", 0.3072, 0.3831, 0.5608], ["O", 0.3894, 0.9536, 0.6068], ["Zr", 0.0973, 0.2046, 0.7834], ["O", 0.1841, 0.3724, 0.7625], ["O", 0.8442, 0.5987, 0.5948], ["O", 0.8349, 0.1866, 0.9041], ["Zr", 0.7576, 0.5249, 0.5359], ["O", 0.072, 0.1884, 0.9609], ["O", 0.0009, 0.349, 0.812], ["O", 0.0729, 0.6015, 0.678], ["Zr", 0.4965, 0.1548, 0.7273], ["O", 0.241, 0.8585, 0.7951], ["O", 0.2388, 0.7759, 0.7122], ["Zr", 0.1034, 0.5891, 0.9073], ["O", 0.5708, 0.1805, 0.6612], ["O", 0.0685, 0.1961, 0.6044], ["O", 0.7394, 0.9973, 0.8687], ["Zr", 0.2638, 0.8461, 0.584], ["Zr", 0.7966, 0.772, 0.596], ["O", 0.527, 0.4876, 0.7716], ["O", 0.8914, 0.758, 0.6526], ["O", 0.299, 0.2178, 0.8941], ["Zr", 0.9976, 0.0528, 0.5653], ["Zr", 0.6022, 0.6077, 0.8993], ["O", 0.1605, 0.9822, 0.6729], ["O", 0.013, 0.548, 0.7531], ["O", 0.3601, 0.704, 0.6127], ["O", 0.4944, 0.7366, 0.8691], ["O", 0.195, 0.4724, 0.8659], ["O", 0.3989, 0.6156, 0.7161], ["Zr", 0.4905, 0.6108, 0.5757], ["O", 0.4111, 0.4736, 0.6096], ["O", 0.2374, 0.1418, 0.8099], ["O", 0.7927, 0.2397, 0.6367], ["Zr", 0.1586, 0.1094, 0.9096], ["O", 0.5022, 0.9688, 0.8757], ["O", 0.6246, 0.4368, 0.6745], ["O", 0.6902, 0.894, 0.6301], ["Zr", 0.3971, 0.1098, 0.8431], ["Zr", 0.2459, 0.9567, 0.7302], ["O", 0.9504, 0.4657, 0.515], ["O", 0.0421, 0.1869, 0.8663], ["O", 0.9983, 0.846, 0.7184]]}, "structure_after_r2scan": {"lattice_angstrom": [[11.361, 0.0, 0.0], [0.0, 11.361, 0.0], [0.0, 0.0, 30.44]], "sites_fractional": [["Ge", 0.9856, 0.9873, 0.4619], ["Ge", 0.2606, 0.2702, 0.4728], ["Ge", 0.0213, 0.522, 0.4681], ["Ge", 0.2235, 0.7388, 0.4723], ["Ge", 0.5399, 0.0256, 0.4718], ["Ge", 0.7165, 0.256, 0.4598], ["Ge", 0.4643, 0.4961, 0.482], ["Ge", 0.7872, 0.7683, 0.4698], ["Ge", 0.1311, 0.3804, 0.4216], ["Ge", 0.3757, 0.1221, 0.4275], ["Ge", 0.1242, 0.8717, 0.4185], ["Ge", 0.3721, 0.6299, 0.4256], ["Ge", 0.5966, 0.3913, 0.4182], ["Ge", 0.8737, 0.1378, 0.421], ["Ge", 0.6338, 0.8754, 0.4243], ["Ge", 0.8782, 0.6237, 0.4196], ["Ge", 0.0035, 0.2549, 0.3746], ["Ge", 0.2531, 0.0007, 0.3758], ["Ge", 0.0001, 0.7481, 0.3727], ["Ge", 0.2545, 0.5048, 0.375], ["Ge", 0.4925, 0.2469, 0.3746], ["Ge", 0.7533, 0.0027, 0.3751], ["Ge", 0.5023, 0.7519, 0.3772], ["Ge", 0.7455, 0.4985, 0.3746], ["Ge", 0.125, 0.125, 0.3266], ["Ge", 0.375, 0.375, 0.3266], ["Ge", 0.125, 0.625, 0.3266], ["Ge", 0.375, 0.875, 0.3266], ["Ge", 0.625, 0.125, 0.3266], ["Ge", 0.875, 0.375, 0.3266], ["Ge", 0.625, 0.625, 0.3266], ["Ge", 0.875, 0.875, 0.3266], ["Ge", 0.0, 0.0, 0.2799], ["Ge", 0.25, 0.25, 0.2799], ["Ge", 0.0, 0.5, 0.2799], ["Ge", 0.25, 0.75, 0.2799], ["Ge", 0.5, 0.0, 0.2799], ["Ge", 0.75, 0.25, 0.2799], ["Ge", 0.5, 0.5, 0.2799], ["Ge", 0.75, 0.75, 0.2799], ["Ge", 0.125, 0.375, 0.2333], ["Ge", 0.375, 0.125, 0.2333], ["Ge", 0.125, 0.875, 0.2333], ["Ge", 0.375, 0.625, 0.2333], ["Ge", 0.625, 0.375, 0.2333], ["Ge", 0.875, 0.125, 0.2333], ["Ge", 0.625, 0.875, 0.2333], ["Ge", 0.875, 0.625, 0.2333], ["Ge", 0.0, 0.25, 0.1866], ["Ge", 0.25, 0.0, 0.1866], ["Ge", 0.0, 0.75, 0.1866], ["Ge", 0.25, 0.5, 0.1866], ["Ge", 0.5, 0.25, 0.1866], ["Ge", 0.75, 0.0, 0.1866], ["Ge", 0.5, 0.75, 0.1866], ["Ge", 0.75, 0.5, 0.1866], ["Ge", 0.125, 0.125, 0.14], ["Ge", 0.375, 0.375, 0.14], ["Ge", 0.125, 0.625, 0.14], ["Ge", 0.375, 0.875, 0.14], ["Ge", 0.625, 0.125, 0.14], ["Ge", 0.875, 0.375, 0.14], ["Ge", 0.625, 0.625, 0.14], ["Ge", 0.875, 0.875, 0.14], ["Ge", 0.0025, 0.9998, 0.0921], ["Ge", 0.2498, 0.247, 0.0906], ["Ge", 0.0011, 0.5009, 0.0922], ["Ge", 0.2482, 0.7492, 0.0922], ["Ge", 0.4992, 0.0044, 0.0933], ["Ge", 0.7552, 0.2429, 0.0912], ["Ge", 0.5026, 0.4998, 0.0926], ["Ge", 0.7516, 0.7432, 0.094], ["Ge", 0.1251, 0.378, 0.0432], ["Ge", 0.3715, 0.12, 0.0424], ["Ge", 0.1317, 0.8785, 0.0438], ["Ge", 0.3801, 0.6296, 0.0455], ["Ge", 0.6236, 0.3697, 0.0463], ["Ge", 0.9009, 0.1396, 0.0423], ["Ge", 0.6351, 0.8811, 0.0511], ["Ge", 0.8735, 0.62, 0.0446], ["Ge", 0.0036, 0.3108, 0.9799], ["Ge", 0.2548, 0.9955, 0.9913], ["Ge", 0.9834, 0.764, 0.0002], ["Ge", 0.2802, 0.48, 0.0001], ["Ge", 0.4905, 0.2615, 0.9961], ["Ge", 0.7863, 0.9797, 0.0069], ["Ge", 0.4889, 0.7833, 0.0053], ["Ge", 0.7628, 0.4744, 0.999], ["O", 0.3393, 0.2486, 0.6123], ["O", 0.5914, 0.2024, 0.8573], ["O", 0.3896, 0.3515, 0.4943], ["O", 0.7921, 0.6975, 0.5218], ["O", 0.6024, 0.7584, 0.5742], ["O", 0.8792, 0.8701, 0.9818], ["Zr", 0.9252, 0.3235, 0.8727], ["Zr", 0.1196, 0.5091, 0.8078], ["O", 0.1312, 0.0597, 0.7631], ["Zr", 0.3537, 0.448, 0.7427], ["O", 0.6065, 0.0168, 0.7124], ["O", 0.3447, 0.0911, 0.6987], ["O", 0.1582, 0.4437, 0.583], ["O", 0.7388, 0.3421, 0.5071], ["O", 0.0013, 0.409, 0.9306], ["O", 0.435, 0.8792, 0.7354], ["O", 0.7291, 0.9223, 0.7892], ["O", 0.5926, 0.5495, 0.5105], ["O", 0.7396, 0.7125, 0.8644], ["O", 0.6337, 0.6974, 0.7049], ["O", 0.833, 0.3823, 0.577], ["O", 0.6462, 0.2478, 0.7642], ["O", 0.821, 0.5468, 0.692], ["Zr", 0.6713, 0.1116, 0.9095], ["O", 0.9109, 0.1866, 0.5469], ["O", 0.1653, 0.9955, 0.5961], ["Zr", 0.6487, 0.8566, 0.8447], ["O", 0.7817, 0.3221, 0.8348], ["Zr", 0.5987, 0.3598, 0.8196], ["Zr", 0.7316, 0.2236, 0.5658], ["O", 0.0676, 0.0233, 0.5081], ["O", 0.9386, 0.8797, 0.583], ["O", 0.382, 0.8871, 0.9796], ["O", 0.5622, 0.2206, 0.9481], ["O", 0.1192, 0.6309, 0.4886], ["O", 0.6933, 0.0209, 0.9644], ["O", 0.4235, 0.3403, 0.8418], ["Zr", 0.7884, 0.4565, 0.6369], ["O", 0.2778, 0.5772, 0.7871], ["O", 0.711, 0.54, 0.9506], ["Zr", 0.4084, 0.8598, 0.9092], ["Zr", 0.6271, 0.8511, 0.7365], ["O", 0.0259, 0.6853, 0.9519], ["Zr", 0.6465, 0.5356, 0.7246], ["O", 0.9791, 0.9031, 0.8174], ["O", 0.5111, 0.961, 0.5219], ["O", 0.25, 0.4721, 0.6871], ["Zr", 0.0272, 0.8806, 0.6523], ["O", 0.2698, 0.8036, 0.5215], ["Zr", 0.3831, 0.7298, 0.7667], ["O", 0.9747, 0.3902, 0.6416], ["O", 0.3159, 0.0027, 0.8829], ["Zr", 0.0782, 0.4366, 0.6997], ["O", 0.9057, 0.1215, 0.7995], ["Zr", 0.2574, 0.6516, 0.6684], ["O", 0.4324, 0.3132, 0.7078], ["Zr", 0.5015, 0.317, 0.6407], ["O", 0.1581, 0.7746, 0.6277], ["Zr", 0.5645, 0.9303, 0.5842], ["O", 0.5546, 0.7609, 0.7904], ["Zr", 0.8264, 0.2713, 0.7699], ["O", 0.9396, 0.5153, 0.8603], ["O", 0.0964, 0.6661, 0.8484], ["O", 0.534, 0.7433, 0.9523], ["Zr", 0.8033, 0.5801, 0.8235], ["O", 0.7521, 0.4604, 0.7731], ["O", 0.6515, 0.5101, 0.8515], ["O", 0.6432, 0.1386, 0.4894], ["O", 0.8484, 0.343, 0.9879], ["O", 0.227, 0.5147, 0.9464], ["Zr", 0.0135, 0.3458, 0.5715], ["O", 0.4645, 0.5157, 0.9081], ["Zr", 0.7299, 0.0502, 0.6635], ["Zr", 0.2299, 0.1323, 0.6466], ["O", 0.0774, 0.968, 0.8906], ["O", 0.9305, 0.0372, 0.6425], ["O", 0.873, 0.8937, 0.4828], ["Zr", 0.8928, 0.9632, 0.7578], ["O", 0.9414, 0.3242, 0.7228], ["O", 0.3834, 0.3736, 0.9776], ["Zr", 0.3408, 0.3988, 0.8986], ["O", 0.1896, 0.2754, 0.5247], ["O", 0.8462, 0.1221, 0.7171], ["O", 0.3781, 0.5434, 0.5318], ["O", 0.2606, 0.7787, 0.8953], ["Zr", 0.9544, 0.2096, 0.6681], ["O", 0.5816, 0.295, 0.5825], ["Zr", 0.9266, 0.0314, 0.8611], ["O", 0.4343, 0.1038, 0.7874], ["Zr", 0.9293, 0.6786, 0.717], ["O", 0.7899, 0.9032, 0.709], ["O", 0.1329, 0.2428, 0.6836], ["O", 0.8259, 0.6892, 0.7719], ["Zr", 0.149, 0.837, 0.8484], ["O", 0.6868, 0.0643, 0.5875], ["O", 0.6513, 0.5211, 0.5919], ["Zr", 0.309, 0.3855, 0.5654], ["O", 0.4042, 0.9471, 0.6079], ["Zr", 0.119, 0.2088, 0.7957], ["O", 0.1921, 0.3665, 0.7652], ["O", 0.8476, 0.5954, 0.5951], ["O", 0.837, 0.1785, 0.8999], ["Zr", 0.764, 0.5174, 0.5372], ["O", 0.0781, 0.1947, 0.9533], ["O", 0.998, 0.3453, 0.8093], ["O", 0.0761, 0.6071, 0.6792], ["Zr", 0.5037, 0.1533, 0.7289], ["O", 0.2598, 0.8478, 0.7969], ["O", 0.2492, 0.774, 0.7144], ["Zr", 0.0807, 0.5667, 0.9093], ["O", 0.5817, 0.1722, 0.6626], ["O", 0.0701, 0.1969, 0.6057], ["O", 0.7676, 0.9682, 0.8767], ["Zr", 0.2733, 0.847, 0.5855], ["Zr", 0.8057, 0.769, 0.5977], ["O", 0.5202, 0.4677, 0.7693], ["O", 0.8979, 0.7554, 0.6542], ["O", 0.326, 0.2249, 0.9119], ["Zr", 0.0058, 0.048, 0.569], ["Zr", 0.602, 0.616, 0.9058], ["O", 0.1582, 0.9857, 0.6793], ["O", 0.0205, 0.5474, 0.7548], ["O", 0.3666, 0.7001, 0.6126], ["O", 0.5108, 0.756, 0.8722], ["O", 0.1852, 0.4465, 0.8673], ["O", 0.4068, 0.6089, 0.715], ["Zr", 0.4993, 0.6052, 0.5777], ["O", 0.4194, 0.4674, 0.6112], ["O", 0.2432, 0.1745, 0.8367], ["O", 0.7962, 0.2335, 0.6362], ["Zr", 0.181, 0.1211, 0.9046], ["O", 0.5389, 0.9857, 0.8799], ["O", 0.6314, 0.4282, 0.6719], ["O", 0.6964, 0.8886, 0.632], ["Zr", 0.4211, 0.1372, 0.8512], ["Zr", 0.2594, 0.9561, 0.7334], ["O", 0.9545, 0.4649, 0.5158], ["O", 0.0423, 0.1841, 0.8639], ["O", 0.0052, 0.8471, 0.722]]}, "definitions": "The barrier for holes is the channel's valence edge less the insulator's, and that for electrons is the insulator's conduction edge less the channel's. By our own rule, the glass's valence edge passes over one filled level for every 20 anions, which in oxides usually puts it 0.2 to 0.7 eV under the highest, and with nitrogen can put it further. Its conduction edge passes over up to as many empty levels that are spread over fewer than ten atoms.", "run_times": ["r²SCAN and HSE06 on the channel's crystal in our DFT code (8 atoms): 44 s on 16 vCPUs (Intel Xeon).", "melt, quench and vibrations of the glass with PET-MAD, 6 runs (99 atoms): 888 to 1,535 s each on 4 vCPUs (AMD EPYC, Intel Xeon).", "r²SCAN relaxation of the glass in our DFT code, 6 runs (99 atoms): 70 to 394 s each on 16 vCPUs (AMD EPYC, Intel Xeon).", "levels of the glass in our DFT code, once with HSE06 and twice with dielectric-dependent PBE0, 6 runs (99 atoms): 195 to 486 s each on 16 vCPUs (AMD EPYC, Intel Xeon).", "melt and quench of the insulator on the channel with PET-MAD, 4 runs (227 atoms): 944 to 1,357 s each on 16 vCPUs (AMD EPYC).", "r²SCAN dynamics of the stack in our DFT code, 156 runs (227 atoms): 707 to 5,209 s each on 16 vCPUs (AMD EPYC, Intel Xeon).", "r²SCAN relaxation of the stack in our DFT code, 8 runs (227 atoms): 217 to 383 s each on 16 vCPUs (AMD EPYC, Intel Xeon)."]}